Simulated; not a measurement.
{"material": "amorphous Al₂O₃", "defect": "Cr in place of Al", "method": "These results are calculated by density functional theory, in the hybrid HSE06 unless a key names another functional. The film is modelled by 6 periodic cells, with no surface, which were chosen from 8 for a low energy and a wide gap. First the learned potential PET-MAD-S 1.6 quenched them from the melt at about 60 K/ps, with springs to keep hot anions from pairing. r²SCAN then aged each by keeping whichever of over 100 local disturbances lowered it, and r²SCAN+rVV10 relaxed it to zero stress. Plain r²SCAN then relaxed its atoms once more. Each site is a random Al atom of a cell. The film only relaxes about the defect, and isn't melted or annealed with it, so an impurity that was there during growth may be bonded otherwise. Our plane-wave PAW DFT code relaxed each charge at fixed volume and spin, first in r²SCAN (500 eV) from distorted starts and from the neighbouring charges' structures, and then in HSE06 (450 eV) from the best of those, at the k-point (¼, ¼, ¼), with Γ too for the band edges. Spin–orbit coupling and zero-point motion are left out. Charged cells have Kumagai and Oba's correction, and vertical levels that of Gake et al., both in our own code, with the film's dielectric constants from perturbation theory in r²SCAN, at Γ in one to three of its cells.", "known_error": "In our tests, mostly on vacancies, H and main-group guests in oxides and nitrides, a site's thermodynamic level in HSE06 moved by 0.05 eV in VASP at the same structures (root mean square), by 0.2 in a cell four times as large, and by 0.2 with 60% more starts, which moved a mean of six sites by 0.1. Most hardly moved, and a few by 1 eV or more. Those starts moved HSE06's vertical levels by 0.4 eV, and formation energies in both HSE06 and r²SCAN by 0.2, apart from two sites in Si₃N₄. Where we compared them, HSE06's gaps of such cells lay from about 1.5 eV under measured ones (SiO₂ and AlN) to about 1 over (Nb₂O₅), so whether a level near an edge is in a real film's gap isn't settled.", "check_against_measurements": "In HSE06, eleven vertical levels in amorphous oxides were 0.9 eV from measured absorption, photoemission and detrapping energies (root mean square), which misses our bar of 0.6, though an absorption also has the attraction that these leave out. The error in a change was 1.2 eV, against 2.1 for predicting none. HSE06's thermodynamic levels in two silicate glasses failed against redox potentials in melts: under 80% of pairs were in order, and changes were worse than predicting none. A melt compensates each charge and these cells don't, and the errors follow the defect's charge, by about 1 eV for each unit.", "definitions": "A level is the Fermi level at which two relaxed charges are equal in energy, whatever barrier lies between them. A vertical level keeps the atoms of its first charge, and has no attraction between electron and hole. Each method's edges are its own highest filled and lowest empty levels of the same cell with nothing added. They can be tail states, and they and the film's own traps can lie on the miscoordinated atoms that a fast quench leaves. U is the level at which a charge gains an electron less that at which it loses one. It is given only at sites where every carrier is on or beside the defect, and the spin on the Cr changes in both steps with no bond between anions made or broken, so its mean needn't be the difference of the mean levels. A carrier counts as spread if under about half of it lies in a sphere of 15 atoms' volume. So small a cell can't hold a shallow, hydrogen-like state. A state with no unpaired electron is spin-restricted. Each method has its own state of each charge, which is the lowest that it found, except that one with a spread carrier has to be 0.7 eV lower to count, and one with a carrier trapped elsewhere 0.5 eV. Charges that weren't tried can be lower, as the film itself can trap further carriers. A bond is any contact within 0.45 Å of the covalent radii's sum that no third atom bridges at over 80°. Formation energies have the Fermi level at the method's own valence edge, and exchange atoms with bcc Cr and fcc Al. They leave out what the glass itself gained, where undoing the defect shows a gain. If the Cr held all the change, its formal valence would be the charge plus 3. An atom's spin or share is that in its Voronoi cell.", "charges_tried": ["+3", "+2", "+1", "0", "−1"], "site": "6 of 6", "place_angstrom": [4.38, 8.55, 2.34], "bonds_of_the_Al_that_was_there_in_r2scan": "O at 1.72, O at 1.75, O at 1.78, O at 1.82 Å", "the_host_cells_atoms_by_number_of_bonds_in_r2scan": {"Al": {"4": 23, "5": 18, "6": 3}, "O": {"2": 2, "3": 60, "4": 4}}, "structure_before_relaxing_made_from_the_r2scan_host": {"lattice_angstrom": [[10.379, -0.126, -0.168], [-0.122, 10.994, 0.298], [-0.164, 0.294, 10.325]], "positions_angstrom": {"Al1": [9.37, 5.5, 9.98], "Al2": [4.65, 4.14, 8.92], "Al3": [6.24, 9.67, 0.53], "Al4": [5.31, 1.0, 8.33], "Al5": [2.15, 4.43, 6.67], "Al6": [9.16, 10.41, 7.39], "Al7": [10.15, 7.38, 1.06], "Al8": [6.72, 7.25, 6.27], "Al9": [5.57, 5.66, 3.26], "Al10": [0.75, 8.6, 6.04], "Al11": [1.83, 10.7, 7.97], "Al12": [3.55, 9.36, 9.43], "Al13": [1.16, 7.33, 8.89], "Al14": [2.05, 1.73, 5.33], "Al15": [7.47, 1.43, 6.8], "Al16": [10.28, 11.08, 3.56], "Al17": [8.65, 8.2, 3.78], "Al18": [3.04, 5.98, 4.01], "Al19": [3.95, 3.55, 1.84], "Al20": [4.0, 6.62, 7.93], "Al21": [2.92, 0.42, 2.65], "Al22": [7.67, 2.97, 0.29], "Al23": [0.22, 1.63, 0.87], "Al24": [8.01, 4.48, 5.14], "Al25": [8.55, 0.62, 9.44], "Al26": [1.61, 8.7, 3.57], "Al27": [1.1, 4.72, 2.21], "Al28": [7.91, 8.29, 9.04], "Al29": [9.87, 2.8, 3.22], "Al30": [7.86, 5.78, 2.03], "Al31": [0.35, 6.05, 4.68], "Al32": [7.7, 0.39, 2.15], "Al33": [0.78, 10.07, 10.88], "Al34": [10.03, 5.36, 7.37], "Al35": [4.69, 3.72, 5.64], "Al36": [6.99, 10.04, 4.84], "Al37": [2.98, 2.4, 10.17], "Al38": [3.97, 9.02, 6.15], "Al39": [5.11, 0.81, 4.88], "Al40": [5.52, 6.89, 0.17], "Al41": [7.06, 4.31, 7.69], "Al42": [6.58, 2.65, 3.2], "Al43": [0.52, 2.28, 8.1], "O44": [4.55, 5.19, 4.71], "O45": [7.18, 8.22, 4.81], "O46": [6.41, 8.48, 9.95], "O47": [0.77, 9.97, 4.61], "O48": [6.97, 5.53, 6.29], "O49": [1.69, 1.3, 7.05], "O50": [0.57, 3.09, 1.83], "O51": [8.92, 2.34, 10.09], "O52": [8.6, 4.95, 8.4], "O53": [5.81, 9.51, 2.21], "O54": [10.44, 4.52, 3.46], "O55": [5.61, 1.06, 6.58], "O56": [8.2, 3.13, 3.87], "O57": [7.76, 3.13, 6.46], "O58": [5.17, 9.98, 5.28], "O59": [2.89, 7.78, 8.69], "O60": [2.81, 4.63, 2.67], "O61": [3.76, 3.77, 0.11], "O62": [8.71, 7.18, 10.12], "O63": [7.9, 10.87, 6.22], "O64": [0.64, 3.85, 7.33], "O65": [8.39, 4.48, 0.94], "O66": [7.63, 10.67, 0.83], "O67": [3.2, 5.08, 7.87], "O68": [5.5, 3.97, 2.48], "O69": [1.29, 2.3, 9.73], "O70": [0.74, 8.18, -0.24], "O71": [4.92, 7.58, 6.72], "O72": [1.93, 5.6, 5.42], "O73": [5.42, 2.56, 4.56], "O74": [4.33, 7.06, 3.25], "O75": [9.32, 1.2, 2.35], "O76": [6.41, 3.8, 9.38], "O77": [3.05, 9.62, 2.83], "O78": [6.94, 1.99, 1.59], "O79": [3.31, 0.85, 4.36], "O80": [7.06, 1.18, 8.53], "O81": [4.19, 8.06, 0.6], "O82": [9.46, 1.14, 7.66], "O83": [2.98, 3.16, 5.77], "O84": [8.5, 10.0, 3.59], "O85": [2.47, 8.45, 5.41], "O86": [6.21, 6.28, 1.62], "O87": [0.34, 5.85, 1.19], "O88": [2.14, 10.47, 9.74], "O89": [10.05, 7.63, 4.68], "O90": [1.61, 6.89, 3.4], "O91": [10.93, 8.78, 1.91], "O92": [3.58, 1.74, 1.61], "O93": [5.32, 3.91, 7.24], "O94": [10.02, 11.2, 10.48], "O95": [4.12, 2.17, 8.88], "O96": [3.39, 10.0, 7.56], "O97": [0.5, 5.73, 9.14], "O98": [4.87, 10.58, 9.69], "O99": [1.16, 11.48, 2.37], "O100": [6.63, 0.63, 3.67], "O101": [5.1, 6.08, 9.18], "O102": [7.79, 7.94, 7.4], "O103": [0.53, 7.24, 7.24], "O104": [0.4, 9.88, 7.29], "O105": [7.31, 5.49, 3.72], "O106": [0.53, 1.77, 4.43], "O107": [8.49, 9.93, 8.92], "O108": [8.81, 7.24, 2.33], "O109": [9.52, 5.26, 5.68], "Cr110": [4.38, 8.55, 2.34]}}, "gap_in_hse06_ev": 5.28, "gap_in_r2scan_ev": 4.16, "levels": [{"charges": "+3/+2", "above_valence_edge_in_hse06_ev": -0.64, "below_conduction_edge_in_hse06_ev": 5.92, "above_valence_edge_in_r2scan_ev": -0.96, "notes_on_hse06": ["Here it lies below the valence edge, so charge +3 is at best metastable."]}, {"charges": "+2/+1", "above_valence_edge_in_hse06_ev": 0.42, "below_conduction_edge_in_hse06_ev": 4.85, "above_valence_edge_in_r2scan_ev": 0.01}, {"charges": "+1/0", "above_valence_edge_in_hse06_ev": 2.04, "below_conduction_edge_in_hse06_ev": 3.24, "above_valence_edge_in_r2scan_ev": 1.54}, {"charges": "0/−1", "above_valence_edge_in_hse06_ev": 3.68, "below_conduction_edge_in_hse06_ev": 1.6, "above_valence_edge_in_r2scan_ev": 3.07}], "vertical_levels": [{"from_charge": "+3", "to_charge": "+2", "above_valence_edge_in_hse06_ev": 0.67, "below_conduction_edge_in_hse06_ev": 4.61}, {"from_charge": "+2", "to_charge": "+1", "above_valence_edge_in_hse06_ev": 1.84, "below_conduction_edge_in_hse06_ev": 3.44}, {"from_charge": "+1", "to_charge": "0", "above_valence_edge_in_hse06_ev": 3.8, "below_conduction_edge_in_hse06_ev": 1.48}, {"from_charge": "0", "to_charge": "+1", "above_valence_edge_in_hse06_ev": 0.09, "below_conduction_edge_in_hse06_ev": 5.19}, {"from_charge": "0", "to_charge": "−1", "above_valence_edge_in_hse06_ev": 5.09, "below_conduction_edge_in_hse06_ev": 0.19}, {"from_charge": "−1", "to_charge": "0", "above_valence_edge_in_hse06_ev": 1.97, "below_conduction_edge_in_hse06_ev": 3.31}], "u_by_charge_in_hse06_ev": {"+2": 1.06, "+1": 1.62, "0": 1.64}, "states_in_hse06": [{"charge": "+3", "unpaired_electrons": 0, "formation_energy_in_r2scan_ev": 3.14, "correction_included_in_hse06_ev": 2.17, "bonds_of_the_added_Cr": "O at 1.58, O at 1.59, O at 1.65, O at 1.69 Å", "other_minima": [{"uncorrected_energy_over_this_in_hse06_ev": -0.42, "unpaired_electrons": 2, "carriers": "some trapped elsewhere in the film"}], "unpaired_electrons_tried_in_either_method": [0, 2], "starts": {"HSE06": 2, "r²SCAN": 17}, "largest_force_ev_per_angstrom": 0.04, "relaxed_positions_of_atoms_that_moved_over_0.15_angstrom": {"Al3": [6.28, 9.71, 0.23], "Al7": [10.73, 7.28, 1.53], "Al9": [5.74, 5.63, 3.18], "Al11": [1.72, 10.72, 7.86], "Al12": [3.43, 9.45, 9.26], "Al20": [4.12, 6.68, 8.04], "Al21": [2.92, 0.67, 2.68], "Al26": [1.65, 8.8, 3.7], "Al30": [8.12, 5.74, 2.14], "Al33": [0.66, 9.98, 10.77], "Al40": [6.52, 6.46, -0.06], "O44": [4.57, 5.33, 4.55], "O46": [6.27, 8.47, 9.77], "O52": [8.62, 4.8, 8.41], "O53": [5.67, 9.29, 1.98], "O59": [2.95, 7.76, 8.85], "O62": [8.14, 6.89, 9.92], "O70": [0.62, 7.99, -0.09], "O74": [4.35, 7.23, 3.08], "O77": [3.24, 9.77, 2.99], "O81": [3.63, 8.38, 0.8], "O86": [6.44, 6.34, 1.66], "O88": [1.95, 10.41, 9.6], "O90": [1.64, 7.0, 3.15], "O91": [11.2, 8.93, 1.95], "O96": [3.27, 9.95, 7.47], "O101": [5.29, 6.0, 9.14], "O102": [7.88, 8.11, 7.25], "O108": [9.05, 7.25, 2.34], "Cr110": [4.24, 8.64, 2.24]}}, {"charge": "+2", "unpaired_electrons": 1, "carriers": "on or beside the defect", "lowest_of_the_charges_tried_at_fermi_levels": "below 0.42 eV", "formation_energy_in_r2scan_ev": 2.18, "correction_included_in_hse06_ev": 1.02, "bonds_of_the_added_Cr": "O at 1.62, O at 1.64, O at 1.73, O at 1.75 Å", "atoms_with_most_spin": [{"atom": "Cr110", "spin": 0.96}], "other_minima": [{"uncorrected_energy_over_this_in_hse06_ev": 0.3, "unpaired_electrons": 3, "carriers": "some trapped elsewhere in the film"}, {"uncorrected_energy_over_this_in_hse06_ev": 0.43, "unpaired_electrons": 1}], "unpaired_electrons_tried_in_either_method": [1, 3], "starts": {"HSE06": 3, "r²SCAN": 22}, "largest_force_ev_per_angstrom": 0.016, "relaxed_positions_of_atoms_that_moved_over_0.15_angstrom": {"Al3": [6.23, 9.67, 0.35], "Al7": [10.73, 7.28, 1.55], "Al12": [3.44, 9.43, 9.33], "Al20": [4.11, 6.68, 8.03], "Al21": [2.94, 0.61, 2.67], "Al26": [1.7, 8.84, 3.68], "Al30": [8.09, 5.74, 2.15], "Al33": [0.65, 9.98, 10.78], "Al40": [6.52, 6.47, -0.07], "O46": [6.28, 8.48, 9.79], "O52": [8.63, 4.78, 8.41], "O53": [5.72, 9.3, 2.08], "O62": [8.14, 6.89, 9.9], "O70": [0.61, 7.99, -0.09], "O74": [4.34, 7.08, 3.09], "O77": [3.21, 9.77, 2.98], "O81": [3.62, 8.38, 0.75], "O86": [6.45, 6.33, 1.64], "O88": [1.95, 10.41, 9.61], "O90": [1.61, 7.01, 3.18], "O91": [11.17, 8.94, 1.95], "O101": [5.28, 6.0, 9.13], "O102": [7.85, 8.11, 7.26], "O108": [9.04, 7.23, 2.34], "Cr110": [4.25, 8.59, 2.23]}}, {"charge": "+1", "unpaired_electrons": 2, "carriers": "on or beside the defect", "lowest_of_the_charges_tried_at_fermi_levels": "above 0.42 eV and below 2.04 eV", "formation_energy_in_r2scan_ev": 2.19, "correction_included_in_hse06_ev": 0.33, "bonds_of_the_added_Cr": "O at 1.69, O at 1.75, O at 1.79, O at 1.82 Å", "atoms_with_most_spin": [{"atom": "Cr110", "spin": 1.84}], "unpaired_electrons_tried_in_either_method": [0, 2], "starts": {"HSE06": 1, "r²SCAN": 16}, "largest_force_ev_per_angstrom": 0.03}, {"charge": "0", "unpaired_electrons": 3, "carriers": "on or beside the defect", "lowest_of_the_charges_tried_at_fermi_levels": "above 2.04 eV and below 3.68 eV", "formation_energy_in_r2scan_ev": 3.72, "bonds_of_the_added_Cr": "O at 1.84, O at 1.87, O at 1.88, O at 1.92 Å", "atoms_with_most_spin": [{"atom": "Cr110", "spin": 2.76}], "unpaired_electrons_tried_in_either_method": [1, 3], "starts": {"HSE06": 1, "r²SCAN": 13}, "largest_force_ev_per_angstrom": 0.03, "relaxed_positions_of_atoms_that_moved_over_0.15_angstrom": {"Al3": [6.28, 9.77, 0.4], "O53": [5.88, 9.89, 2.1], "O81": [4.3, 8.17, 0.6], "Cr110": [4.57, 8.63, 2.45]}}, {"charge": "−1", "unpaired_electrons": 4, "carriers": "on or beside the defect", "lowest_of_the_charges_tried_at_fermi_levels": "above 3.68 eV", "formation_energy_in_r2scan_ev": 6.79, "correction_included_in_hse06_ev": 0.17, "bonds_of_the_added_Cr": "O at 1.91, O at 1.93, O at 1.97, O at 1.98 Å", "atoms_with_most_spin": [{"atom": "Cr110", "spin": 3.62}], "unpaired_electrons_tried_in_either_method": [0, 2, 4], "starts": {"HSE06": 1, "r²SCAN": 13}, "largest_force_ev_per_angstrom": 0.041, "relaxed_positions_of_atoms_that_moved_over_0.15_angstrom": {"Al3": [5.88, 9.86, 0.54], "Al12": [3.49, 9.37, 9.28], "Al14": [2.25, 1.73, 5.25], "Al16": [10.76, 11.17, 3.42], "Al21": [3.39, 0.22, 2.39], "Al25": [8.43, 0.57, 9.54], "Al26": [1.49, 8.62, 3.71], "Al28": [7.83, 8.38, 9.2], "Al33": [0.83, 10.15, 11.02], "Al38": [3.86, 9.0, 6.04], "O45": [7.19, 8.13, 4.96], "O46": [6.5, 8.61, 10.31], "O47": [0.59, 9.98, 4.66], "O53": [4.7, 10.41, 1.77], "O66": [7.39, 10.7, 0.89], "O73": [5.56, 2.62, 4.63], "O74": [4.24, 6.83, 3.1], "O75": [9.48, 1.01, 2.41], "O77": [2.94, 9.56, 3.33], "O78": [7.13, 2.04, 1.67], "O79": [3.47, 0.91, 4.22], "O81": [4.25, 8.09, 0.35], "O84": [8.07, 9.8, 3.44], "O85": [2.29, 8.36, 5.52], "O96": [3.28, 10.0, 7.43], "O98": [4.88, 10.52, 9.36], "O99": [1.46, 11.32, 2.11], "O102": [7.47, 7.89, 7.64], "O103": [0.33, 7.28, 7.32], "O106": [0.8, 1.82, 4.27], "Cr110": [4.18, 8.56, 2.27]}}]}